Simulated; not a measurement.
{"formula": "ScNiSi3", "space_group": "Cmmm", "property": "surface energy and work function", "of": {"face": "(1 3 1)", "termination": "NiSi3, with 2 Sc at 0.42 Å beneath it as cut"}, "method": {"name": "r²SCAN on a slab", "program": "dft", "known_error": "In our r²SCAN tests, work functions were 0.2 eV too low on average and up to 0.7 (37 faces of 16 crystals), and five elements' mean surface energies within 21% of measurement; compounds' are untested."}, "notes": ["The slab has no spin, so any moment that Ni would take up at the face is left out.", "The surface stress is rough: in our test on one face of a metal, it went from 0.8 to 1.9 N/m with the mesh and the thickness.", "The cut breaks 16.7 Sc–Si (2.89 to 3.01 Å), 6.7 Ni–Si (2.22 to 2.23 Å), 6.7 Sc–Ni (2.95 Å) and 1.7 Si–Si (2.32 Å) bonds per nm², for the two new faces together.", "The slab is bare and stoichiometric. A learned potential (PET-OMat) chose its cut and starting positions, from which r²SCAN relaxed it. A reconstruction may have been missed, and no other thickness was tried."], "values": {"surface_energy_J_per_m2": 1.43, "work_function_eV": 4.4, "tensile_surface_stress_averaged_over_directions_N_per_m": 0.3, "outer_atoms_move_out_from_slab_middle_A": {"Si": {"least": -0.27, "greatest": -0.06}, "Ni": -0.22}}, "structure": {"cell": {"a": 3.835, "b": 20.594, "c": 3.82}, "sites": [["Sc", "4i", 0, 0.1695, 0], ["Ni", "4j", 0, 0.3877, 0.5], ["Si", "4i", 0, 0.4429, 0], ["Si", "4j", 0, 0.0573, 0.5], ["Si", "4j", 0, 0.2818, 0.5]], "relaxed_in": "r²SCAN", "starting_structure": "a calculated one from the Materials Project", "slab": {"atoms": 50, "thickness_A": 12.6, "surface_cell": {"a": 5.41, "b": 11.15, "gamma": 83.1}}}, "ground_state": {"method": "r²SCAN", "program": "dft", "energy_above_hull_meV_per_atom": 0, "magnetic_order": "none"}, "run_times": {"this_property": ["The learned potential PET-OMat, first guess at the structure, which DFT may not use (10 atoms): 11 s on 4 vCPUs (Intel Xeon).", "The learned potential PET-OMat, screening and relaxations of candidate slabs, 3 runs (at most 112 atoms): from 49 s (1 face) to 4.8 min (14 faces) on 16 vCPUs (AMD EPYC), summing to 6.4 min.", "r²SCAN relaxation in a fixed cell, 3 runs (cell with vacuum): from 39 s (40 atoms, 49 k-points, 5 steps) to 52 s (30 atoms, 40 k-points, 5 steps) on 16 vCPUs (AMD EPYC), summing to 2.3 min.", "r²SCAN single point, 5 runs: from 22 s (20 atoms, 700 k-points) to 63 s (50 atoms, 50 k-points, cell with vacuum) on 16 vCPUs, summing to 3.6 min.", "r²SCAN single point (10 atoms, 1,300 k-points): 46 s on 4 vCPUs (AMD EPYC 9R45).", "Together these used 3.4 vCPU-hours.", "These runs were for 3 cuts of its faces together."]}}